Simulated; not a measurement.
{"material": "amorphous Ge₃₉Si₁₅Se₄₆", "family": "chalcogenide glasses", "design": {"Ge": 39, "As": 0, "Sb": 0, "Si": 15, "Ga": 0, "chalcogens": {"Se": 100}}, "nominal_atomic_percent": {"Ge": 39, "Si": 15, "Se": 46.0}, "method": "A learned potential (a NEP fitted to r²SCAN-D3) cooled 16 melts of about 400 atoms from 1400 K at 0.5 K/ps in LAMMPS. The melts were cooled under 0.1 GPa, which was then released. The densities and neighbours are the potential's, at 300 K, over the 16 that stayed amorphous. The mean coordination counts an atom's neighbours, which lie within 1.18 times the sum of the covalent radii. The neighbours are counted in the same way. The rest are means over small cells, which the potential quenched faster. r²SCAN-D3 in the DFT code relaxed the atoms without spin, in a cell whose volume the potential had set, and HSE06 was run on the result. A gap lies between a cell's highest filled and lowest empty levels at Γ. The gap without tail states leaves about four orbitals per hundred atoms out of each band. The formation energy is from the elements' crystals, with no correction. The quench is many orders of magnitude faster than any real melt's, and the glass has no hydrogen or pores, so a deposited film may be denser or lighter. This composition may crystallise or unmix when it is really melted. In tests r²SCAN-D3 lowered the potential's resting cells by 20 to 75 meV/atom, so the potential's structures are approximate.", "check_against_measurements": {"summary": "This method's density was compared with 44 bulk chalcogenide glasses. It was 5% low on average and 12% low at worst, and a change between any two was off by 4.4% (root mean square). Between like glasses of one series it did no better than keeping the volume of an atom constant. The error follows the composition, for a reason that is unchecked. Ge–As–Se glasses with at most 25% Ge and at least 60% Se were 6 to 10% too light and GeS₂ 12%, while selenides with 33 to 40% Ge were within 2%, glasses with Ga within about 3%, and tellurides 0 to 5% too light. The number density is the same quantity over the known mean mass, so it has the same errors. No deposited film was compared, and nor was any gap, formation energy or coordination number.", "properties": {"density": {"bar": "met", "least_change_taken_as_resolved": "13%"}, "number density": {"bar": "met", "least_change_taken_as_resolved": "13%"}}}, "density_g_per_cm3": {"mean": 4.191, "standard_error": 0.011}, "atoms_per_nm3": {"mean": 36.654, "standard_error": 0.093}, "mean_coordination": {"mean": 3.088, "standard_error": 0.004}, "formation_energy_ev_per_atom": {"mean": -0.133, "standard_error": 0.007}, "r2scan_gap_ev": {"mean": 0.672, "standard_error": 0.104}, "r2scan_gap_without_tail_states_ev": {"mean": 1.479, "standard_error": 0.05}, "hse06_gap_ev": {"mean": 0.953, "standard_error": 0.123}, "hse06_gap_without_tail_states_ev": {"mean": 1.851, "standard_error": 0.057}, "each_glass_density_g_per_cm3": [4.182, 4.226, 4.193, 4.183, 4.129, 4.213, 4.219, 4.092, 4.218, 4.235, 4.133, 4.16, 4.234, 4.225, 4.198, 4.222], "neighbours": {"Ge": {"Ge": {"number": 2.074, "distance_angstrom": 2.519}, "Si": {"number": 0.228, "distance_angstrom": 2.425}, "Se": {"number": 1.446, "distance_angstrom": 2.503}}, "Si": {"Ge": {"number": 0.594, "distance_angstrom": 2.425}, "Si": {"number": 0.323, "distance_angstrom": 2.358}, "Se": {"number": 3.083, "distance_angstrom": 2.3}}, "Se": {"Ge": {"number": 1.226, "distance_angstrom": 2.503}, "Si": {"number": 1.005, "distance_angstrom": 2.3}}}, "small_cells": {"asked": 6, "relaxed": 6, "with_hse06": 6, "whose_relaxation_ended_early": 0, "with_crystalline_order": 0}, "run_times": ["a learned potential's quench at 0.5 K/ps in LAMMPS, 4 melts to a run, 4 runs (400 atoms): 6,119 to 7,735 s each on 4 vCPUs (AMD EPYC).", "a learned potential's quench of 6 small cells in LAMMPS (80 atoms): 310 s on 4 vCPUs (AMD EPYC).", "r²SCAN-D3 relaxation, 6 runs (79 to 81 atoms): 76 to 370 s each on 16 vCPUs (AMD EPYC, Intel Xeon).", "r²SCAN-D3 single point, 6 runs (79 to 81 atoms): 8 to 23 s each on 16 vCPUs (AMD EPYC, Intel Xeon).", "HSE06 single point, 6 runs (79 to 81 atoms): 19 to 39 s each on 16 vCPUs (AMD EPYC, Intel Xeon)."]}